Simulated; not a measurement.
{"layers_of": "CH", "formula": "CH", "series": "Only the coverage changes.", "face": "Al₃Sc(111)", "about": "Part of a network of reactions for the thermal atomic layer deposition of Al3Sc on itself. The slab was cut from the crystal at rev-vdW-DF2's lattice (a = 4.094 Å), and is 7.3 Å thick, with its lowest 50% of atoms held and Al and Sc outermost. In rev-vdW-DF2 it had the lowest surface energy of 9 endings of 5 low-index faces that aren't polar, each in its smallest cell, at chemical potentials midway between those of the film's equilibria with its two neighbouring solids. In rev-vdW-DF2's tests of this slab with Cl, CO and an adatom, a finer k-mesh than the energies' moved an energy of adsorption by up to 0.03 eV (2.3%), a wider cell (where the site was the same) by 0.04 eV (2.8%), and more held layers by 0.11 eV (7.6%), where the percentages are of those energies' mean size.", "method": "Plane-wave PAW DFT in our DFT code. rev-vdW-DF2 made the structures and vibrations, from starts that learned potentials proposed, and r²SCAN+rVV10, optB88-vdW and RPBE are single points on those structures. optB88-vdW is close kin to rev-vdW-DF2, so their agreement shows little. RPBE has no dispersion, so it binds large fragments too weakly, to the slab and to each other. A star marks what is adsorbed. Energies are electronic, with no zero-point energy unless they say so. PET-MAD ran with D3 dispersion. The slab is Al48Sc16, with its lowest 32 atoms held, in a cell of 1.16 nm² by 22.5 Å, with a dipole correction. Its k-mesh is 2×2 shifted for structures and 3×3 shifted for energies, which are extrapolated from a Gaussian smearing of 0.2 eV. Each energy had a search for lower electronic states. rev-vdW-DF2's also tested for a magnet, and the other methods have spin only where it found one. Each layer is the lowest that was found with every copy whole and touching the slab, and with no atom of the slab over about 1.8 Å from its site. It has to repeat with the cell, so an order that doesn't fit is missed. Copies may not come within bonding distance, of about 1.25 single bonds, except by metal, Si or B atoms, or as bare P. Nothing here tests a layer against breaking up, or against a compound of the film.", "known_errors": ["Against 9 binding energies of H, O and small molecules on Ru, Rh and Ir, derived from measurements, the mean absolute error was 0.33 eV (29% of the mean size) in rev-vdW-DF2, 0.49 (43%) in r²SCAN+rVV10, 0.33 (29%) in optB88-vdW and 0.29 (25%) in RPBE. In rev-vdW-DF2, all of them were too strong. RPBE's error is mostly that of NH₃ and two alkanes, which it binds too weakly or not at all. In rev-vdW-DF2, 7 differences between them of over 0.2 eV (0.61 on average) were 25% off, and 100% had the right sign. So rev-vdW-DF2 missed our pass mark (0.2 eV and 25%, with differences under 50% off and 85% right in sign). Trends between faces are barely tested. No measured case had a halogen, a precursor or a large ligand, or was on Mo or a compound.", "Against the 7 densest layers seen in vacuum on Ru and Rh, the mean absolute error was 0.10 of a layer (17% of the mean size) in rev-vdW-DF2, 0.14 (23%) in r²SCAN+rVV10, 0.10 (17%) in optB88-vdW and 0.08 (14%) in RPBE. Ours end where one more molecule binds by under 30 kT, partly at assumed temperatures, and Cl's and Br's were 56% and 31% too dense in rev-vdW-DF2, though slow sticking may limit the measured ones. Against 2 measured falls of binding with coverage on Ru, the mean absolute error was 0.18 eV (41% of the mean size) in rev-vdW-DF2, 0.15 (34%) in r²SCAN+rVV10, 0.18 (40%) in optB88-vdW and 0.07 (16%) in RPBE. So rev-vdW-DF2 met our pass mark (20% in the layers, and 0.2 eV and 50% in the falls). No measured case was of a large ligand, or on Mo or a compound.", "For 42 random fragments and faces, a search twice as long from another seed differed by 0.010 eV a copy on average over 216 counts (4% of their mean change with coverage), and 0.24 at worst, where no atom of the slab had moved by over 0.8 Å. Where one had, it was 0.037 eV a copy on average over 69 counts (11% of their mean change with coverage), and 0.23 at worst.", "In 54 random cases with no spin in the narrower cells, VASP's r²SCAN+rVV10 gave the changes in a copy's mean energy with coverage within 0.011 eV of this program's on average (2.4% of their mean size), and 0.05 eV at worst."], "search": "At each count the learned potential PET-MAD began 64 to 96 relaxations, of ordered and random arrangements and of changes to the lowest. Another learned potential also ranked the lowest, with short anneals. DFT relaxed up to 4 of each count, and a lower one may exist.", "reaction": "CH4(g) → CH* + 1.5 H2(g)", "how_to_read": "A further copy's energy is the mean for those added since the row before. Structures have z from the clean slab's highest atom. Distances between copies leave out H. Only the last listed copy vibrates, with everything else still, and it needn't be a typical one.", "clean_face_in_rev-vdW-DF2": {"sides_Å": [[11.58, 0.0], [-5.79, 10.03]], "repeats_of_its_smallest_cell": 4, "work_function_eV": 4.43, "highest_atoms_Å": "Sc 0.00 0.00 -0.20; Sc -2.90 5.02 -0.20; Sc 5.79 0.00 -0.20; Sc 2.89 5.02 -0.20; Al -2.90 10.00 -0.02; Al -0.01 4.99 -0.02; Al 2.89 10.00 -0.02; Al 5.78 4.99 -0.02; Al 1.43 2.52 0.00; Al -1.46 7.53 0.00; Al 7.22 2.52 0.00; Al 4.33 7.53 0.00; Al -1.43 2.53 -0.02; Al -4.32 7.54 -0.02; Al 4.36 2.53 -0.02; Al 1.47 7.54 -0.02"}, "layers": [{"copies": 1, "per_nm²": 0.9, "each_further_copy_eV": {"rev-vdW-DF2": 1.33, "r²SCAN+rVV10": 1.43, "optB88-vdW": 1.26, "RPBE": 1.71, "range": "0.45 eV, 31% of their mean size (0.17 eV without RPBE)", "signs": "agree"}, "in_rev-vdW-DF2": {"copies_by_their_bonds": {"C to 2 Al and 1 Sc": 1}, "bonds_to_the_slab_Å": {"C–Al": "2.02", "C–Sc": "2.10"}, "mean_bader_charge_e": -1.81, "work_function_eV": 4.45, "largest_move_of_a_slab_atom_Å": 0.14, "the_last_copy's_wavenumbers_cm-1": "375 426 490 555 712 2994", "structure_Å": "C 1.35 4.13 1.11; H 0.98 3.92 2.13"}}, {"copies": 4, "per_nm²": 3.4, "each_further_copy_eV": {"rev-vdW-DF2": 1.07, "r²SCAN+rVV10": 1.11, "optB88-vdW": 0.99, "RPBE": 1.46, "range": "0.47 eV, 41% of their mean size (0.12 eV without RPBE)", "signs": "agree"}, "mean_of_all_copies_eV": {"rev-vdW-DF2": 1.14, "r²SCAN+rVV10": 1.19, "optB88-vdW": 1.06, "RPBE": 1.52}, "in_rev-vdW-DF2": {"copies_by_their_bonds": {"C to 3 Al and 1 Sc": 4}, "bonds_to_the_slab_Å": {"C–Al": "1.99 to 2.15", "C–Sc": "2.40 to 2.43"}, "to_the_nearest_other_copy_Å": "3.70", "mean_bader_charge_e": -2.2, "work_function_eV": 3.91, "largest_move_of_a_slab_atom_Å": 0.69, "the_last_copy's_wavenumbers_cm-1": "324 386 539 604 750 2869", "structure_Å": "C -2.15 8.93 0.83; H -2.18 8.81 1.93; C 6.53 3.92 0.83; H 6.51 3.80 1.93; C 3.05 2.67 0.83; H 3.01 2.74 1.94; C 5.94 7.68 0.83; H 5.90 7.75 1.94"}}, {"copies": 6, "per_nm²": 5.2, "each_further_copy_eV": {"rev-vdW-DF2": 1.32, "r²SCAN+rVV10": 1.37, "optB88-vdW": 1.23, "RPBE": 1.74, "range": "0.51 eV, 36% of their mean size (0.14 eV without RPBE)", "signs": "agree"}, "mean_of_all_copies_eV": {"rev-vdW-DF2": 1.2, "r²SCAN+rVV10": 1.25, "optB88-vdW": 1.11, "RPBE": 1.59}, "in_rev-vdW-DF2": {"copies_by_their_bonds": {"C to 3 Al and 1 Sc": 4, "C to 2 Al and 1 Sc": 2}, "bonds_to_the_slab_Å": {"C–Al": "1.94 to 2.15", "C–Sc": "2.11 to 2.51"}, "to_the_nearest_other_copy_Å": "3.43 to 3.70", "mean_bader_charge_e": -2.12, "work_function_eV": 3.97, "largest_move_of_a_slab_atom_Å": 0.65, "the_last_copy_is_bonded": "C to 2 Al and 1 Sc", "the_last_copy's_wavenumbers_cm-1": "405 421 479 543 634 3007", "structure_Å": "C 1.20 9.16 1.15; H 1.47 9.02 2.21; C 3.65 1.35 0.81; H 3.65 1.31 1.93; C 0.76 3.65 0.82; H 0.63 3.60 1.93; C 6.52 3.73 0.81; H 6.47 3.70 1.91; C 9.37 1.51 0.45; H 9.19 1.65 1.55; C -1.76 6.00 1.20; H -1.82 6.13 2.29"}}, {"copies": 8, "per_nm²": 6.9, "mean_of_all_copies_eV": {"rev-vdW-DF2": 1.21, "r²SCAN+rVV10": 1.28, "optB88-vdW": 1.12, "RPBE": 1.63}, "in_rev-vdW-DF2": {"copies_by_their_bonds": {"C to 3 Al and 1 Sc": 7, "C to 3 Al and 2 Sc": 1}, "bonds_to_the_slab_Å": {"C–Al": "1.94 to 2.23", "C–Sc": "2.24 to 2.72"}, "to_the_nearest_other_copy_Å": "3.06 to 3.61", "work_function_eV": 3.38, "largest_move_of_a_slab_atom_Å": 1.25, "the_last_copy_is_bonded": "C to 3 Al and 2 Sc", "the_last_copy's_wavenumbers_cm-1": "269 368 628 650 699 2699", "structure_Å": "C -3.31 7.82 0.79; H -3.20 7.89 1.90; C 2.13 6.38 1.35; H 1.80 6.76 2.34; C -1.45 5.26 0.92; H -1.75 5.23 2.00; C 5.67 2.23 0.84; H 5.82 2.31 1.94; C 1.96 1.29 0.88; H 1.76 1.29 1.98; C 9.22 1.70 0.42; H 9.04 1.63 1.52; C 4.75 8.95 1.08; H 4.87 9.46 2.06; C 5.45 6.02 0.51; H 5.88 5.97 1.55"}}, {"copies": 10, "per_nm²": 8.6, "mean_of_all_copies_eV": {"rev-vdW-DF2": 1.18, "r²SCAN+rVV10": 1.26, "optB88-vdW": 1.09, "RPBE": 1.65}, "in_rev-vdW-DF2": {"copies_by_their_bonds": {"C to 3 Al and 1 Sc": 7, "C to 3 Al and 2 Sc": 3}, "bonds_to_the_slab_Å": {"C–Al": "1.94 to 2.24", "C–Sc": "2.16 to 2.70"}, "to_the_nearest_other_copy_Å": "2.94 to 3.52", "work_function_eV": 3.23, "largest_move_of_a_slab_atom_Å": 1.28, "the_last_copy_is_bonded": "C to 3 Al and 1 Sc", "the_last_copy's_wavenumbers_cm-1": "375 445 607 688 782 2802", "structure_Å": "C 0.74 11.11 0.83; H 0.66 10.84 1.91; C -0.30 3.52 0.80; H -0.40 3.48 1.90; C 5.54 3.90 0.81; H 5.29 3.81 1.90; C -4.71 10.04 1.20; H -4.43 10.37 2.22; C -3.36 6.45 1.11; H -2.88 6.19 2.08; C -0.26 7.04 0.42; H -0.69 6.61 1.36; C 5.52 7.19 0.22; H 5.12 6.79 1.20; C 2.42 5.74 1.06; H 2.87 5.28 1.96; C 3.03 2.04 0.21; H 3.11 1.92 1.32; C 2.93 8.75 0.82; H 3.39 8.87 1.83"}}, {"copies": 11, "per_nm²": 9.5, "mean_of_all_copies_eV": {"rev-vdW-DF2": 1.21, "r²SCAN+rVV10": 1.28, "optB88-vdW": 1.1, "RPBE": 1.68}, "in_rev-vdW-DF2": {"copies_by_their_bonds": {"C to 3 Al and 1 Sc": 6, "C to 3 Al and 2 Sc": 4, "C to 2 Al and 1 Sc": 1}, "bonds_to_the_slab_Å": {"C–Al": "1.86 to 2.14", "C–Sc": "2.17 to 2.67"}, "to_the_nearest_other_copy_Å": "2.98 to 3.05", "work_function_eV": 3.54, "moment_of_the_cell_μB": 0.4, "largest_move_of_a_slab_atom_Å": 1.69, "the_last_copy_is_bonded": "C to 2 Al and 1 Sc", "the_last_copy's_wavenumbers_cm-1": "295 498 541 636 746 2947", "structure_Å": "C 6.40 0.96 1.04; H 6.22 0.32 1.95; C -0.09 3.29 0.87; H 0.21 3.46 1.94; C 5.44 3.82 0.92; H 4.81 4.03 1.82; C 1.07 -0.13 0.94; H 1.18 0.02 2.04; C -3.44 6.34 0.89; H -3.24 6.30 1.98; C -0.28 6.75 0.40; H -0.81 6.32 1.30; C 5.31 7.07 0.18; H 5.15 6.74 1.24; C 2.39 5.60 1.05; H 2.90 5.09 1.89; C 3.05 1.96 0.11; H 2.94 2.06 1.22; C 2.55 8.66 0.72; H 2.97 8.84 1.75; C 8.69 3.31 2.00; H 8.96 4.14 2.67"}}], "denser_layers": "With 12 copies PET-MAD's relaxations left no such layer: two copies came within bonding distance (49 starts); one of the slab's atoms left its site (15 starts). DFT didn't try that count. So the last row is where the search ended, and a real layer may saturate before or after it.", "unevenness": "In rev-vdW-DF2 these counts lie above patches of a thinner and a denser layer: 6 (0.20 eV a cell), 8 (0.23 eV a cell). Either the copies gather into islands, or the denser layer rebuilds the face, or the cell or the search missed a lower arrangement.", "whether_the_methods_agree_on_further_copies": {"margin_eV": 0.05, "on_each_member's_sign": {"agree": 3, "disagree": 0}, "on_each_pair's_order": {"agree": 2, "disagree": 0, "too_close_to_tell": 1}}, "doubts": ["Some of these results are doubtful; see the notes after them."], "notes_on_the_results": {"doubts": ["With 8, 10, 11 in the cell, atoms of the slab move by up to 1.7 Å, which the listed structures don't show. So those energies include a lifting of atoms or a rebuilding of the face, which wasn't searched for itself. They can lie several eV a cell above the lowest, so no further copy's energy is listed between such a row and the next."]}, "run_times": ["a search for a fragment's layers with the learned potential PET-MAD (88 atoms): 1,402 s on 16 vCPUs (AMD EPYC).", "anneals by molecular dynamics, and relaxations with a learned potential, and not DFT, 6 runs (66 to 86 atoms): 85 to 99 s each on one shared H100.", "relaxations with a learned potential, and not DFT, 6 runs (66 to 86 atoms): 1 to 2 s each on one shared H100.", "rev-vdW-DF2 relaxation of a slab in our DFT code, 26 runs (64 to 86 atoms): 17 to 154 s each on 16 vCPUs (AMD EPYC, Intel Xeon).", "rev-vdW-DF2 single point on a slab in our DFT code, with a search for lower electronic states, 8 runs (64 to 86 atoms): 12 to 307 s each on 16 vCPUs (AMD EPYC).", "r²SCAN+rVV10 single point on a slab in our DFT code, with a search for lower electronic states, 7 runs (64 to 86 atoms): 69 to 315 s each on 16 vCPUs (AMD EPYC).", "optB88-vdW single point on a slab in our DFT code, with a search for lower electronic states, 7 runs (64 to 86 atoms): 28 to 201 s each on 16 vCPUs (AMD EPYC).", "RPBE single point on a slab in our DFT code, with a search for lower electronic states, 7 runs (64 to 86 atoms): 22 to 147 s each on 16 vCPUs (AMD EPYC).", "rev-vdW-DF2 force constants of an adsorbate by finite differences in our DFT code, 6 runs (66 to 86 atoms): 91 to 147 s each on 16 vCPUs (AMD EPYC)."]}